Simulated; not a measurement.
{"formula": "Mg2Sn", "space_group": "Pnma", "property": "Mössbauer parameters", "of": {"nucleus": "119Sn"}, "method": {"name": "r²SCAN", "program": "dft", "known_error": "In our tests its isomer shifts missed 27 measured ones by 0.12 mm/s on average, and its splittings were typically a quarter off, and too large for tin(II)."}, "notes": ["The parameters are for atoms at rest. Velocities are for the γ ray of 23.87 keV. The splitting has the sign of eQVzz, for the excited level's tabulated quadrupole moment Q of −132 mb (Stone, IAEA, INDC(NDS)-0833, 2021).", "The isomer shift is against CaSnO₃ or SnO₂, from the density at the nucleus by a straight line that is fitted to the measured shifts of 27 sites. How well it ranks similar crystals hasn't been tested.", "Spin–orbit coupling is left out, which can move the gradients at and beside Sn. In our tests it moved some heavy elements' by next to nothing, and Bi's in Bi₂Se₃ by over half.", "Where the asymmetry is near 1, the signs and Vzz's axis say little."], "values": {"sites": {"Sn": {"isomer_shift_mm_per_s": 1.89, "quadrupole_splitting_mm_per_s": -0.38, "Vzz_1e21_V_per_m2": 4.05, "asymmetry": 0.91, "Vzz_axis": "at 84° to its shortest bond (to Mg)"}}}, "structure": {"cell": {"a": 7.506, "b": 4.467, "c": 8.504}, "sites": [["Mg", "4c", 0.0396, 0.25, 0.1675], ["Mg", "4c", 0.1345, 0.25, 0.5554], ["Sn", "4c", 0.249, 0.25, 0.8697]], "relaxed_in": "r²SCAN", "starting_structure": "a calculated one from the Alexandria database"}, "ground_state": {"method": "r²SCAN", "program": "dft", "energy_above_hull_meV_per_atom": 76, "magnetic_order": "none"}, "notes_on_the_results": {"notes": ["At Sn, a coarser mesh of k-points changes the quadrupole splitting by 0.04 mm/s.", "By Löwdin's projections, Sn's valence shell holds 1.73 s and 4.45 p electrons, of which the p orbital along the axis of Vzz holds 1.45 electrons, and the two across it 1.50 each on average. These counts move charge from anions to cations, so they compare only between sites with like neighbours, and to about 0.03 electron. In our tests an imbalance of under 0.2 electron followed the gradient poorly. In a few test crystals an s electron was worth about +3.6 mm/s of shift, and a p electron −0.4.", "The remaining notes are on the crystal's structure and ground state.", "The crystal lies 76 meV per atom above another structure of this formula, a measured one (COD 1537878) in space group Fm-3m."]}, "run_times": {"this_property": ["r²SCAN single point with electric field gradients, 2 runs (12 atoms): 4 s (320 k-points) and 17 s (672 k-points) on 16 vCPUs.", "r²SCAN single point (12 atoms, 320 k-points): 12 s on 16 vCPUs (Intel Xeon).", "Together these used 8.8 vCPU-minutes."]}}